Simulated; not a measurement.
{"formula": "DyNiGa2", "space_group": "Cmcm", "property": "optical response and colour of a metal", "method": {"name": "r²SCAN", "program": "our DFT code", "known_error": "In our tests on 21 metals, its reflectance near 633 nm missed the measured one by 4 percentage points in the median, but by 19 to 28 in copper, TiN and AuAl₂, and in an earlier test by 38 in VN."}, "notes": ["The spectrum is that of independent particles, without local fields or spin–orbit coupling. The free electrons' damping isn't calculated, but taken as 0.1 eV. The transitions between bands are smeared by 0.1 eV, and their lifetimes, which would smooth peaks and dips, are left out.", "A reflectance is a flat surface's at normal incidence, and the colour is that of its mirror reflection in daylight. They and ε are means over polarisations. The film is free-standing and has that mean ε, and the sunlight is AM1.5G. The sphere is far smaller than the wavelength, and a value for a range is a mean over photon energy. The dip is the lowest clear local minimum from 390 to 750 nm, and its place is only rough.", "The 4f electrons of Dy are held in the core, so every transition from or to them is missing.", "The lowest plasmon is taken as the first energy at which ε₁ rises through zero with an ε₂ under 2, or under 5 if that zero is sharp. The strongest peak of energy loss can lie far higher. Over 8 eV ε₁ often grazes zero, so the plasmon can be many eV wide, and another zero could have counted. Its energy hasn't been tested against measurement.", "The remaining notes are on the crystal's structure and ground state.", "Dy is calculated as trivalent, with its 4f electrons held in the core, so their moment and levels are left out. Its PAW file is pslibrary's, regenerated with an added f projector that was set by agreement with VASP."], "structure": {"cell": {"a": 4.071, "b": 10.095, "c": 6.603}, "sites": [["Dy", "4c", 0, 0.0699, 0.25], ["Ni", "4c", 0, 0.7888, 0.25], ["Ga", "8f", 0, 0.3526, 0.0546]], "relaxed_in": "r²SCAN", "starting_structure": "a calculated one from the Materials Project"}, "values": {"unscreened_plasma_energy_of_free_electrons_eV": 4.01, "least_unscreened_plasma_energy_over_polarisations_eV": 3.17, "polarisation_of_plasmon_and_onset": "along a", "lowest_plasmon_eV": 14.5, "interband_onset_eV": null, "reflectance_percent": {"450 nm": 46, "550 nm": 51, "633 nm": 61, "650 nm": 62}, "permittivity_at_633_nm": {"ε1": -6.3, "ε2": 23}, "dip_in_reflectance": {"wavelength_nm": 400, "reflectance_percent": 43}, "interband_ε2": {"0.5 eV": 43, "0.75 eV": 28, "1 eV": 22, "1.25 eV": 24, "1.5 eV": 29, "2 eV": 20, "3 eV": 12, "5 eV": 8.9}, "plasmonic_quality_−ε1/ε2_at_633_nm": 0.28, "colour_CIELAB": {"L*": 78, "a*": 5, "b*": 7, "C*": 8}, "sunlight_absorbed_by_an_opaque_piece_percent": 44, "daylight_through_a_10_nm_film_percent": 27, "width_of_hyperbolic_range_eV": 0.0, "absorption_of_a_small_sphere_in_water_um2_per_um3": {"400 to 700 nm": 17, "700 to 1350 nm": 4.9}, "mean_interband_ε2_from_800_to_2500_nm": 27}, "ground_state": {"method": "r²SCAN", "program": "our DFT code", "energy_above_hull_meV_per_atom": 0, "magnetic_order_without_4f_moments": "none"}, "notes_on_the_results": {"notes": ["The free electrons' plasma energy is 4.01 eV (4.9 along a, 3.8 along b and 3.2 along c). The plasmon is given for light polarised along a, where the crystal conducts best. That polarisation's ε₁ first rises through zero at 1.20 eV, but with an ε₂ of 10 that is too damped to count as a plasmon. The lowest zero that is sharp, or has little loss, is the plasmon at 14.50 eV.", "Up to 8 eV, the mean ε₂ of the transitions between bands has a local peak of 30 at 1.6 eV. For light polarised along a, the ε₂ of the transitions between bands is already over 1 at 0.3 eV, the lowest energy that is looked at, so no onset is given. A clear window, in which it stays under 1 just above the plasmon, is looked for only where the plasmon lies under 5 eV.", "At 633 nm, depending on the polarisation, it reflects 63% along a, 64% along b and 57% along c, a contrast of 6 points by the unrounded values.", "The absorption of a small sphere of it in water has no strong, clear peak between 0.5 and 5 eV, but rises to 57 μm² per μm³ by 5 eV. The sphere's plasmon needs ε₁ near −3.5 and a small ε₂.", "From 3.27 eV to 4.64 eV, ε₁ is negative for one polarisation and positive for another, and that is the widest of several such stretches. But to count as hyperbolic it has to be larger in size than ε₂ in both, and no such range is 0.05 eV wide. Within that stretch it comes nearest at 4.16 eV, where ε is 3.3 + 11i along a, −3.1 + 10i along b and −2.0 + 12i along c."]}, "run_times": {"this_property": ["Our DFT code, r²SCAN single point with independent-particle optics (8 atoms, 540 k-points, 61 empty bands): 43 min on 4 vCPUs (AMD EPYC)."]}}